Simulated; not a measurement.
{"formula": "RbUO3Br", "space_group": "P2_1/m", "property": "refractive index and optical absorption", "method": {"name": "r²SCAN by independent particles, moved to HSE06's gap, without excitons, local fields, phonons or spin–orbit coupling", "program": "dft", "known_error": "In our tests on 54 crystals with direct gaps over 1.2 eV, it missed the refractive index measured below the gap by 3% on average, while Abbe numbers were about a quarter too high, and absorption near the edge was often only half the measured."}, "notes": ["The onsets share the error of HSE06's gap.", "Coordinates of k are in the reciprocal axes of the conventional cell.", "The remaining notes are on the crystal's structure and ground state.", "Where empty 5f levels set the gap, that in r²SCAN can be far narrower than a hybrid functional's, and we haven't tested it against measurement.", "With spin–orbit coupling a gap in r²SCAN is usually too narrow, so it needn't be nearer the real one than the gap without."], "caution": "Some of these results are doubtful; see the notes after them.", "values": {"refractive_index_at_long_wavelengths": 1.86, "electronic_permittivity": 3.45, "refractive_index_at_589_nm": 1.92, "refractive_index_at_589_nm_by_polarisation": {"at 26° from a": 1.86, "at 40° from c": 1.9, "along b": 1.99}, "birefringence_at_long_wavelengths": 0.076, "birefringence_at_589_nm": 0.123, "abbe_number": 18, "onset_of_direct_absorption_at_1_per_μm_eV": 3.66, "onset_above_band_gap_eV": 0.09, "onset_of_direct_absorption_at_10_per_μm_eV": 3.83, "direct_absorption_at_589_nm_per_μm": 0, "efficiency_of_an_ideal_solar_cell_0.5_μm_thick_by_direct_absorption_percent": 0.7}, "structure": {"cell": {"a": 7.366, "b": 4.17, "c": 9.058, "beta": 104.08}, "sites": [["Rb", "2e", 0.1319, 0.25, 0.2419], ["U", "2e", 0.3943, 0.25, 0.8331], ["O", "2e", 0.1645, 0.25, 0.8765], ["O", "2e", 0.548, 0.25, 0.0823], ["O", "2e", 0.6148, 0.25, 0.7777], ["Br", "2e", 0.7575, 0.25, 0.4224]], "relaxed_in": "r²SCAN", "starting_structure": "a calculated one, made by putting other elements into a structure from the Materials Project or the Crystallography Open Database and relaxing it with the learned potential PET-OMat"}, "ground_state": {"method": "r²SCAN", "program": "dft", "energy_above_hull_meV_per_atom": 0, "magnetic_order": "none"}, "notes_on_the_results": {"notes": ["Every transition is moved up by 1.47 eV, which makes the least direct gap 3.57 eV, as in HSE06. That is also its band gap.", "The transition across r²SCAN's least direct gap, at the zone-boundary point k = (0, 0, 0.5), is forbidden or nearly so: its Kane energy 2|p|²/m is under 0.01 eV. The first transition at that point whose mean Kane energy is 1 eV or more lies 0.41 eV higher.", "Some polarisation reaches 1 per μm at 3.64 eV, and at 4.95 eV all of them do, a spread of 1.31 eV. The first polarisation lies along b and the last at 15° from a, 90° apart.", "Up to 11 eV, the mean ε₂, smoothed by 0.1 eV, has 5 peaks, of which the lowest in energy and the most prominent are 3.0 at 4.0 eV, 2.1 at 4.8 eV, 1.4 at 5.6 eV and 3.4 at 8.5 eV.", "With an empty 5f shell, the real absorption can begin far under HSE06's gap. UO₃'s begins about 1 eV under it (Wei et al., Chem. Sci. 16, 6744, 2025), and uranyl salts absorb from 2.5 eV (Skrodzki et al., Sci. Rep. 8, 11629, 2018), though our HSE06 gives UO₂F₂ a gap of 5.0 eV. If p, d or f levels of uranium form a band edge, spin–orbit coupling mixes them, which can brighten a weak or forbidden transition, though not one that parity forbids, and can shrink the spread between polarisations. r²SCAN misplaces the f levels of uranium, so the transitions from or to them are unreliable.", "Spin–orbit coupling, which is left out, narrows the least direct gap by 0.52 eV, and may move the onsets by as much. A solar cell's efficiency could be far from this one.", "A uranyl group also absorbs light from about 2.5 eV (Skrodzki et al., 2018, Sci. Rep. 8, 11629), by an excitation within the group, which a band gap leaves out."]}, "run_times": {"this_property": ["HSE06 single point with band energies (12 atoms, 48 k-points, bands at 4 k-points): 2.4 min on 16 vCPUs (Intel Xeon).", "r²SCAN single point with independent-particle optics (12 atoms, 60 k-points, 30-point k-mesh for the optics, 123 bands, k·p interpolation between the k-points): 52 s on 4 vCPUs (Intel Xeon).", "r²SCAN single point with independent-particle optics (12 atoms, 60 k-points, 1 k-point for the optics, 45 empty bands): 34 s on 4 vCPUs (Intel Xeon).", "Together these used 44 vCPU-minutes."]}}